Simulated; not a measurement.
{"formula": "Ca4Al6PoO12", "space_group": "I-43m", "property": "spin–orbit splittings at the band edges", "method": {"name": "r²SCAN with spin–orbit coupling", "program": "dft", "known_error": "In our tests on 11 semiconductors with no atom heavier than tellurium, r²SCAN's split-off energies were typically 5% under the measured ones (in Carrier and Wei, arXiv:cond-mat/0403409), while its gaps are usually too narrow, and its spin splittings have had only one test against measurement (Sakano et al., arXiv:1205.3005)."}, "notes": ["The bands, and so the gap, were made self-consistent with spin–orbit coupling, with no atom moved.", "The remaining notes are on the crystal's structure and ground state.", "Nearly all the compounds of Po from which the hull is built are copies of like elements' compounds, so a missing competing phase is likelier than usual.", "Without spin–orbit coupling, the gap in r²SCAN of a compound of Pb, Bi or Po can be far wider than the real one, as it is in PbTe and Bi₂Te₃.", "With spin–orbit coupling a gap in r²SCAN is usually too narrow, so it needn't be nearer the real one than the gap without."], "structure": {"cell": {"a": 9.187}, "sites": [["Ca", "8c", 0.2013, 0.2013, 0.2013], ["Al", "12d", 0.25, 0.5, 0], ["Po", "2a", 0, 0, 0], ["O", "24g", 0.1513, 0.1513, 0.4399]], "relaxed_in": "r²SCAN", "starting_structure": "a guess, made by putting other elements into another crystal's structure, with its cell estimated from like compounds, by learned potentials and a fit to DFT's volumes"}, "values": {"r²SCAN_gap_without_the_coupling_eV": 3.24, "r²SCAN_gap_with_the_coupling_eV": 2.71, "valence_top_at": "Γ", "conduction_bottom_at": "Γ", "valence_spin_splitting_meV": 0, "conduction_spin_splitting_meV": 0, "conduction_spin_splitting_coefficient_α_eV_Å": "under 0.05"}, "ground_state": {"method": "r²SCAN", "program": "dft", "energy_above_hull_meV_per_atom": 0, "magnetic_order": "none"}, "notes_on_the_results": {"notes": ["Without the coupling, the valence edge at N has three levels within 201 meV. With it, the second pair of levels there lies 148 meV lower than the first, and the third 1.93 eV lower. The closest fit to one threefold level has a split-off energy of 1.85 eV. That doesn't count as a value, since without the coupling another level lies 1.70 eV lower, and the coupling here may be strong enough to mingle the two.", "Without the coupling, the conduction edge isn't a threefold level that lies clear of the other bands, so it gets no split-off energy.", "Spins at the valence edge: the band's two branches lie within 1 meV of each other. At Γ the level is fourfold, or nearly, so no one linear coefficient describes it.", "Spins at the conduction edge: the band's two branches lie within 1 meV of each other. Near Γ they have no splitting that is linear in k, or one with a coefficient under 0.05 eV Å."]}, "run_times": {"this_property": ["r²SCAN+SOC single point with band energies (23 atoms, 3×3×3 k-mesh, with a search for the band edges over many further k-points): 4.2 min on 16 vCPUs (Intel Xeon)."]}}